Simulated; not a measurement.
{"material": "perovskite SrHfO₃ with 1 Zn for Hf and 1 O vacancy in 8 formula units, in the lowest arrangement found, stress-free", "wanted": "its permittivity, soft modes and gap, as a capacitor's dielectric", "series": ["perovskite SrMO₃ with 1 Zn for M and 1 O vacancy in 8 formula units, in the lowest arrangement found, stress-free: M changes", "perovskite SrHfO₃ with 1 M for Hf and 1 O vacancy in 8 formula units, in the lowest arrangement found, stress-free: M changes", "perovskite SrHfO₃ with 1 Zn for Hf in 8 formula units, made neutral, in the lowest arrangement found, stress-free: what makes it neutral changes", "perovskite AHfO₃ with 1 Zn for Hf and 1 O vacancy in 8 formula units, in the lowest arrangement found, stress-free: A changes"], "method": "Plane-wave PAW DFT in VASP 6.6.1 (a patched build, r10), at 0 K and without spin, in a neutral periodic cell, Sr₈Hf₇ZnO₂₃. It has a cutoff of 600 eV, mostly the GW potentials, a correction for Pulay stress, and 8 k-points, moved a quarter of a step off Γ. The learned potential PET-MAD relaxed all 3 distinct arrangements of the added and missing atoms. It then searched for distortions from 40 shaken starts, and PBEsol relaxed its lowest 3 minima and went on from the lowest. Each functional relaxed the atoms and the lattice itself, and went on downhill wherever a vibration at Γ was unstable, alone or with a strain, whose stiffness was taken from the learned potential. So only distortions with this cell's period were tried. Force constants are by central differences: along all 114 directions in PBEsol, and along the soft and polar ones (21 in r²SCAN+rVV10 and 22 in the LDA) in the others, with PBEsol's between the rest. Optical permittivities and Born charges are by perturbation theory, which VASP doesn't have for meta-GGAs. So each permittivity that is labelled r²SCAN+rVV10 has that functional's structure and forces, but PBEsol's optical part and Born charges on that structure. For fields of 1 MV/cm, the atoms are relaxed at fixed strain under the field's forces on their zero-field Born charges, with the symmetry that the field leaves. Gaps are on a finer mesh through Γ. A hybrid's is for the r²SCAN+rVV10 structure, as PBEsol's gap there plus the hybrid's change from it on a coarse mesh. The dielectric-dependent hybrid is PBE0 with its share of exact exchange set to 1 over PBEsol's mean optical permittivity there. In r²SCAN+rVV10 the force on an atom of Zn has a numerical ripple as it crosses the real-space grid. That was measured by sliding the whole crystal rigidly, at one k-point, and taken off the force constants, though some of it remains in the structure and in the values in a field. ", "definitions": "Permittivities are relative and at fixed strain, for one domain with classical ions at 0 K, and have no part from moving walls, hopping defects or carriers. a, b and c are the conventional axes of the ideal perovskite structure, as this cell deforms them. Where it shears them, values along a, b and c are along the three perpendicular directions that lie nearest to them. A mean is a third of the trace. A numerical range is for every force constant being 0.1 eV/Å² stiffer or softer, and a permittivity is given as over a value where a direction that carries a dipole is too flat to resolve. The permittivity between two fields is the change in electric displacement over the change in field, each applied to the relaxed cell. An axis's soft mode is the lowest transverse vibration that gives at least a tenth of the ions' permittivity along it, or else the one that gives most. Where several give about a tenth, a slight change in the forces can change which that is. A negative frequency is an imaginary one. A polar distortion is one that allows a polarisation which the ions on their ideal sites wouldn't, and may be only a dopant's off-centring. Shifts are from the nearest ideal sites, less the anions' mean shift. Their polarisation has no part from the electrons, and includes that of the atoms that move around a dopant or vacancy, which isn't ferroelectricity. Space groups hold within 0.012 Å, and coordinations are Hoppe's effective ones. A cell's framework is the bonds of the cations on Hf's sites, up to 1.3 times each one's mean length. The cell counts as its phase while it keeps most of the ideal framework's bonds, gains few others, and keeps roughly its shape, so it may be tilted, distorted, or rebuilt around a dopant.", "known_errors": ["Against measurements, where the first method is judged by marks that were set beforehand. In these checks alone, a cell with any polar distortion counts as having a 1/ε of 0, since none of the measured crystals is ferroelectric.", "1/ε of zirconates, hafnates, scandates and like perovskites at room temperature, in r²SCAN+rVV10, PBEsol and the LDA: 22 values are off by a mean 10%, 13% and 11%, or with signs −2.5%, −8% and −2.3% (mark 20%). That passes.", "1/ε between undoped oxides or their axes, in r²SCAN+rVV10, PBEsol and the LDA: 20 changes are off by 23%, 24% and 26% of their mean size (mark 50%); the sign is right in 20, 20 and 20 of 20 (mark 80%). That passes. Scored again afterwards, with each polar cell's own permittivity: 20 changes are off by 24%, 26% and 26% of their mean size; the sign is right in 20, 19 and 20 of 20.", "1/ε with doping or alloying, in rutile, perovskites and MgO, where Al in rutile has only a sign, in r²SCAN+rVV10, PBEsol and the LDA: 7 changes are off by 132%, 122% and 136% of their mean size (mark 50%); the sign is right in 8, 5 and 7 of 10 (mark 80%). That misses. Scored again afterwards, with each polar cell's own permittivity: 7 changes are off by 62%, 72% and 63% of their mean size; the sign is right in 8, 6 and 7 of 10.", "The permittivity in a field has no check against measurements for such oxides.", "Undoped oxides' soft modes at room temperature, in r²SCAN+rVV10, PBEsol and the LDA: 11 values are off by a mean 17%, 27% and 15%, or with signs −14%, −27% and −9% (mark 15%). That misses.", "Undoped oxides' lattice constants at room temperature, in r²SCAN+rVV10, PBEsol and the LDA: 12 values are off by a mean 0.2%, 0.3% and 1.2%, or with signs −0.2%, −0.3% and −1.2% (mark 0.5%). That passes.", "Undoped oxides' optical permittivity, which for the first method is PBEsol's on its structure, in r²SCAN+rVV10, PBEsol and the LDA: 7 values are off by a mean 15%, 16% and 15%, or with signs 15%, 16% and 15% (mark 10%). That misses.", "Undoped oxides' gaps, mostly optical ones, in HSE06, the dielectric-dependent hybrid, r²SCAN+rVV10, PBEsol and the LDA: 18 values are off by a mean 8%, 6%, 29%, 42% and 40%, or with signs −2.6%, 3.0%, −29%, −42% and −40% (mark 10%); 11 changes are off by 38%, 20%, 38%, 48% and 43% of their mean size (mark 50%); the sign is right in 10, 11, 10, 9 and 10 of 11 (mark 80%). That passes.", "A ferroelectric cell's permittivity is that of one frozen domain. So a dopant or strain that makes it more polar can lower it here, and yet raise it at room temperature, by bringing the Curie point nearer. No such permittivity has a check against measurements.", "A finer k-mesh moved a soft mode's force constant by up to 0.1 eV/Å² in rutile, anatase and SrTiO₃, which is about 3% of a permittivity of 100, and 30% of one of 1,000. Equivalent axes can differ by as much. Four cases were repeated whole on finer meshes, which moved their gaps by under 1%.", "In the first 63 repeats in Quantum ESPRESSO, with other potentials, PBEsol's 1/ε differed by a median 3%. Soft crystals differed more: KTaO₃'s permittivity was about 330 here and 2,500 there, and BaO's 109 and 75.", "A doped cell is one arrangement, and not an average over them. So the arrangement, and the cell's shape, can decide the sign of a change, and of a trend with the share.", "The learned potential slightly favours polar forms. Of the first 135 cells that were searched again from another seed, two ended lower, by 1 and 4 meV per formula unit. "], "static_permittivity_along_a_b_c": {"r²SCAN+rVV10": [24.0, 26.3, 24.7], "PBEsol": [25.2, 28.7, 26.0], "LDA": [23.6, 26.5, 24.1]}, "mean_static_permittivity": {"r²SCAN+rVV10": 25.0, "PBEsol": 26.6, "LDA": 24.7}, "principal_static_permittivities": {"r²SCAN+rVV10": [21.6, 25.5, 27.9], "PBEsol": [23.2, 27.2, 29.5], "LDA": [21.7, 25.0, 27.5]}, "optical_permittivity_along_a_b_c": {"PBEsol on the r²SCAN+rVV10 structure": [4.42, 4.37, 4.4], "PBEsol": [4.41, 4.36, 4.4], "LDA": [4.43, 4.39, 4.42]}, "along b (the most polarisable axis in PBEsol)": {"static_permittivity's_numerical_range": {"r²SCAN+rVV10": [25.6, 27.1], "PBEsol": [27.8, 29.7], "LDA": [25.8, 27.3]}, "permittivity_between_fields_of_±1_MV_per_cm": {"r²SCAN+rVV10": 26.3, "PBEsol": 28.7, "LDA": 26.4}, "polarisation_gained_in_each_field_uC_per_cm2": {"r²SCAN+rVV10": [2.24, 2.24], "PBEsol": [2.45, 2.45], "LDA": [2.26, 2.25]}, "energy_stored_in_each_field_J_per_cm3": {"r²SCAN+rVV10": [1.12, 1.11], "PBEsol": [1.22, 1.23], "LDA": [1.13, 1.12]}}, "soft_mode_along_a_b_c_per_cm": {"r²SCAN+rVV10": [215, 196, 204], "PBEsol": [244, 189, 195], "LDA": [213, 130, 201]}, "its_share_of_the_ions'_permittivity": {"r²SCAN+rVV10": [0.1, 0.1, 0.11], "PBEsol": [0.1, 0.07, 0.11], "LDA": [0.09, 0.11, 0.14]}, "the_cell's_lowest_and_highest_optical_vibration_per_cm": {"PBEsol": [59, 818]}, "gap_eV": {"r²SCAN+rVV10": 2.62, "PBEsol": 2.31, "LDA": 2.28, "HSE06": 3.77, "dielectric-dependent hybrid": 4.3}, "dielectric-dependent_hybrid's_share_of_exact_exchange": 0.227, "space_group": {"r²SCAN+rVV10": "P1, with a polar distortion", "PBEsol": "P1, with a polar distortion", "LDA": "P1, with a polar distortion"}, "a_b_c_A": {"r²SCAN+rVV10": [4.072, 4.058, 4.065], "PBEsol": [4.066, 4.059, 4.061], "LDA": [4.03, 4.021, 4.024]}, "angles_deg": {"r²SCAN+rVV10": [90.1, 90.1, 89.9], "PBEsol": [90.1, 90.3, 89.9], "LDA": [90.1, 90.3, 89.9]}, "volume_per_formula_unit_A3": {"r²SCAN+rVV10": 67.17, "PBEsol": 67.02, "LDA": 65.22}, "mean_polar_shift_of_Hf_along_a_b_c_A": {"r²SCAN+rVV10": [0.006, -0.036, 0.012], "PBEsol": [0.007, -0.038, 0.013], "LDA": [0.007, -0.036, 0.013]}, "polarisation_of_the_ions'_shifts_by_formal_charges_uC_per_cm2": {"r²SCAN+rVV10": 4.7, "PBEsol": 4.8, "LDA": 4.7}, "mean_angle_at_the_anions_that_join_octahedra_deg": {"r²SCAN+rVV10": 158.3, "PBEsol": 157.0, "LDA": 156.2}, "what_explains_them_in_r²SCAN+rVV10": {"by_element": {"Sr": {"mean_bond_A": 2.687, "shortest_bond_A": 2.495, "coordination": 8.0, "largest_shift_A": 0.22, "mean_PBEsol_born_charge_along_a_b_c_e": [2.51, 2.54, 2.47]}, "Hf": {"mean_bond_A": 2.065, "shortest_bond_A": 1.889, "coordination": 5.8, "largest_shift_A": 0.17, "mean_PBEsol_born_charge_along_a_b_c_e": [5.52, 5.3, 5.53]}, "Zn": {"mean_bond_A": 2.047, "shortest_bond_A": 2.003, "coordination": 5.0, "largest_shift_A": 0.08, "mean_PBEsol_born_charge_along_a_b_c_e": [2.77, 1.51, 2.75]}, "O": {"largest_shift_A": 0.46, "mean_PBEsol_born_charge_along_a_b_c_e": [-2.67, -2.56, -2.66]}}, "framework's_bonds": {"ideal": 46, "lost": 0, "new": 0}, "cations_on_the_sites_beside_each_anion_vacancy": ["Hf Zn"], "valence_edge": {"over_the_mean_potential_at_the_oxygen_cores_eV": 122.63, "elements'_shares": {"O": 0.74, "Zn": 0.22}}, "conduction_edge": {"over_the_mean_potential_at_the_oxygen_cores_eV": 125.24, "elements'_shares": {"O": 0.33, "Hf": 0.31, "Sr": 0.22, "Zn": 0.14}}}, "changes": {"from": "perovskite SrHfO₃, stress-free", "1000 over the mean static permittivity": {"r²SCAN+rVV10": 3.6, "PBEsol": 4.2, "LDA": 4.5, "methods_agree_on_the_sign": "yes"}, "the permittivity between fields of ±1 MV/cm along the most polarisable axis": {"r²SCAN+rVV10": -1.8, "PBEsol": -2.7, "LDA": -2.8, "methods_agree_on_the_sign": "yes"}, "the gap, in eV": {"r²SCAN+rVV10": -2.16, "PBEsol": -1.87, "LDA": -1.86, "HSE06": -2.09, "dielectric-dependent hybrid": -2.09, "methods_agree_on_the_sign": "yes"}}, "r²SCAN+rVV10_structure": {"cell_A": [[8.143, 0.004, -0.01], [0.004, 8.117, -0.005], [-0.01, -0.005, 8.13]], "fractional_positions": {"Sr": "0.0159 0.9817 0.9895; 0.0086 0.9894 0.4841; 0.9828 0.5060 0.0121; 0.9959 0.5105 0.5165; 0.5006 0.9859 0.9867; 0.5136 0.9905 0.4992; 0.4944 0.5051 0.0187; 0.4914 0.5082 0.5060", "Hf": "0.2510 0.2521 0.2516; 0.2460 0.2316 0.7453; 0.2510 0.7468 0.2526; 0.7514 0.2473 0.2515; 0.7527 0.2538 0.7512; 0.7502 0.7500 0.2520; 0.7514 0.7473 0.7515", "Zn": "0.2482 0.7604 0.7472", "O": "0.2829 0.2336 0.9954; 0.0023 0.2039 0.2232; 0.2847 0.0011 0.2885; 0.2279 0.3029 0.5046; 0.2138 0.0029 0.7170; 0.2753 0.7714 0.0008; 0.0000 0.7897 0.2296; 0.2163 0.4986 0.2112; 0.2315 0.7061 0.5015; 0.0012 0.7130 0.7764; 0.0066 0.3004 0.7773; 0.7270 0.2958 0.0010; 0.5014 0.2917 0.2775; 0.7029 0.9987 0.2177; 0.7786 0.2028 0.5020; 0.4966 0.2444 0.7231; 0.7691 0.0023 0.7962; 0.7286 0.7087 0.0028; 0.5021 0.7090 0.2731; 0.7930 0.4993 0.2842; 0.7724 0.7933 0.5007; 0.4997 0.7639 0.7303; 0.7309 0.4998 0.7002"}}, "run_times": ["a search with the learned potential PET-MAD (39 atoms): 269 s on 16 vCPUs (AMD EPYC).", "PBEsol relaxation in VASP, 4 runs (39 atoms): 213 to 618 s each on 32 vCPUs (AMD EPYC).", "PBEsol forces on displaced atoms in VASP, 13 runs (39 atoms): 1,325 to 2,283 s each on 32 vCPUs (AMD EPYC, Intel Xeon).", "r²SCAN+rVV10 relaxation in VASP (39 atoms): 974 s on 32 vCPUs (AMD EPYC).", "PBEsol permittivity and Born charges by perturbation theory in VASP, 2 runs (39 atoms): 932 to 1,055 s each on 32 vCPUs (AMD EPYC).", "r²SCAN+rVV10 forces on displaced atoms in VASP, 9 runs (39 atoms): 516 to 1,237 s each on 32 vCPUs (AMD EPYC, Intel Xeon).", "r²SCAN+rVV10 forces on a crystal that slides across the grid in VASP, 2 runs (39 atoms): 623 to 1,761 s each on 16 vCPUs (Intel Xeon).", "r²SCAN+rVV10 relaxation under constant forces in VASP, 2 runs (39 atoms): 1,038 to 1,265 s each on 32 vCPUs (AMD EPYC, Intel Xeon).", "r²SCAN+rVV10 levels on a fine mesh in VASP (39 atoms): 856 s on 32 vCPUs (AMD EPYC).", "PBEsol relaxation under constant forces in VASP, 2 runs (39 atoms): 236 to 302 s each on 32 vCPUs (AMD EPYC, Intel Xeon).", "PBEsol levels on a fine mesh in VASP, 2 runs (39 atoms): 427 to 723 s each on 32 vCPUs (AMD EPYC, Intel Xeon).", "LDA relaxation in VASP (39 atoms): 405 s on 32 vCPUs (AMD EPYC).", "LDA forces on displaced atoms in VASP, 3 runs (39 atoms): 505 to 1,433 s each on 32 vCPUs (AMD EPYC, Intel Xeon).", "LDA permittivity and Born charges by perturbation theory in VASP (39 atoms): 1,397 s on 32 vCPUs (Intel Xeon).", "LDA relaxation under constant forces in VASP, 2 runs (39 atoms): 246 to 251 s each on 32 vCPUs (AMD EPYC, Intel Xeon).", "LDA levels on a fine mesh in VASP (39 atoms): 631 s on 32 vCPUs (AMD EPYC).", "HSE06 single point in VASP (39 atoms): 1,224 s on 32 vCPUs (Intel Xeon).", "dielectric-dependent hybrid single point in VASP (39 atoms): 805 s on 32 vCPUs (Intel Xeon)."]}